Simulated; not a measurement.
{"material": "amorphous Si₀.₆Sc₀.₄O₁.₈ on GaN", "family": "amorphous insulators on GaN and silicon carbide", "design": {"channel": "GaN", "host": "Si", "guest": "Sc", "share": 0.4, "nitrogen": 0}, "what": "one periodic stack of amorphous Si₀.₆Sc₀.₄O₁.₈ and GaN(0001), with two interfaces", "formula": "Ga120Sc16H18N120O81Si24", "method": "Quenched from the melt with the learned potential PET-MAD, and partly relaxed in r²SCAN with the channel's inner planes held. The barriers use this stack's line-up, HSE06 edges for the channel, and dielectric-dependent PBE0 edges for the vibrating glass. The channel is two mirrored halves, whose backs are capped with hydrogen and face each other across a gap.", "check_against_measurements": {"summary": "Barriers for holes were compared with 18 photoemission values from three groups, mostly of simple oxides on GaN. A change of insulator within one group's values was 0.63 eV off, against 1.03 eV for predicting no change, but among the metal oxides alone it was hardly better than predicting no change. Barriers for electrons failed the same check (1.6 eV off, no better than no change), and oxynitrides, the interface's own dipole and the other properties are unchecked.", "properties": {"barrier for holes": {"bar": "missed, with an error in a change of 0.63 eV, where 0.5 was allowed and predicting no change gives 1.03", "least_change_taken_as_resolved": "0.65 eV"}}, "failed": {"barrier for electrons": "an error in a change of 1.63 eV, against a bar of 0.50 and 1.60 for predicting no change"}}, "known_limit": "Against 12 measured cases on GaN and SiC, ten of this method's conduction edges were within about 0.8 eV, as often high as low. MgO's was about 3 eV too low, and that of an oxide of Al and Ti 1.5 eV too high. So a change in the barrier for electrons between insulators was no better than predicting none.", "caveats": ["By our own rule, a cell is partly crystallised if its cations' strongest Bragg peak is over half a perfect crystal's. Glassy ones have 0.15 to 0.4 of it, and some lie between.", "The hybrid's gaps of these glasses can miss those of real films by about 2 eV either way. Silica's is 9.9 eV against a measured 8.9 (Afanas'ev and Stesmans, 2000), and MgO's barriers on GaN are 2.3 eV for holes and 0.1 for electrons, against a measured 1.2 and 2.8 (Supardan and colleagues, 2019)."], "against_photoemission": "This very pair wasn't compared. In the check's SiO₂ on GaN, the barrier for holes is within 0.1 eV of the median of 2 series of measurements (whose values span 1.2 eV). This design may miss by another amount.", "quench_ps": 13.8, "partly_crystallised": false, "strongest_bragg_peak_of_the_cations": 0.236, "barriers_ev": {"electrons": 3.514, "holes": 1.184}, "r2scan_gap_at_one_k_point_ev": 2.079, "largest_force_left_ev_angstrom": 0.083, "structure_from_learned_potential": {"lattice_angstrom": [[9.567, 5.524, 0.0], [-9.567, 5.524, 0.0], [0.0, 0.0, 46.519]], "sites_fractional": [["Ga", 0.9987, 0.5034, 0.6023], ["Ga", 0.1584, 0.8217, 0.6041], ["Ga", 0.9951, 0.9962, 0.6054], ["Ga", 0.167, 0.3309, 0.6021], ["Ga", 0.3249, 0.6576, 0.6018], ["Ga", 0.3262, 0.1552, 0.602], ["Ga", 0.4962, 0.4981, 0.5992], ["Ga", 0.6591, 0.8256, 0.604], ["Ga", 0.5026, 0.9942, 0.6009], ["Ga", 0.663, 0.3313, 0.5959], ["Ga", 0.8288, 0.6622, 0.6037], ["Ga", 0.8327, 0.1686, 0.6073], ["N", 0.1651, 0.666, 0.5875], ["N", 0.332, 0.9911, 0.5897], ["N", 0.1617, 0.1609, 0.5895], ["N", 0.3289, 0.4945, 0.5873], ["N", 0.4946, 0.8226, 0.5888], ["N", 0.4924, 0.3248, 0.5891], ["N", 0.6667, 0.6662, 0.588], ["N", 0.8268, 0.9991, 0.5919], ["N", 0.6704, 0.1684, 0.589], ["N", 0.8262, 0.4978, 0.5878], ["N", 0.9953, 0.8304, 0.5905], ["N", 0.9975, 0.3324, 0.5911], ["Ga", 0.167, 0.6675, 0.5467], ["Ga", 0.3326, 0.9978, 0.5475], ["Ga", 0.1653, 0.1657, 0.5474], ["Ga", 0.3321, 0.4996, 0.5462], ["Ga", 0.4994, 0.8307, 0.5471], ["Ga", 0.4979, 0.3321, 0.5461], ["Ga", 0.668, 0.668, 0.5468], ["Ga", 0.8325, 0.0, 0.5487], ["Ga", 0.6683, 0.1659, 0.5466], ["Ga", 0.834, 0.5017, 0.5461], ["Ga", 0.9996, 0.8333, 0.5481], ["Ga", 0.9992, 0.333, 0.5481], ["N", 0.0, 0.5, 0.5335], ["N", 0.1667, 0.8333, 0.5335], ["N", 0.0, 0.0, 0.5335], ["N", 0.1667, 0.3333, 0.5335], ["N", 0.3333, 0.6667, 0.5335], ["N", 0.3333, 0.1667, 0.5335], ["N", 0.5, 0.5, 0.5335], ["N", 0.6667, 0.8333, 0.5335], ["N", 0.5, 0.0, 0.5335], ["N", 0.6667, 0.3333, 0.5335], ["N", 0.8333, 0.6667, 0.5335], ["N", 0.8333, 0.1667, 0.5335], ["Ga", 0.0, 0.5, 0.4915], ["Ga", 0.1667, 0.8333, 0.4915], ["Ga", 0.0, 0.0, 0.4915], ["Ga", 0.1667, 0.3333, 0.4915], ["Ga", 0.3333, 0.6667, 0.4915], ["Ga", 0.3333, 0.1667, 0.4915], ["Ga", 0.5, 0.5, 0.4915], ["Ga", 0.6667, 0.8333, 0.4915], ["Ga", 0.5, 0.0, 0.4915], ["Ga", 0.6667, 0.3333, 0.4915], ["Ga", 0.8333, 0.6667, 0.4915], ["Ga", 0.8333, 0.1667, 0.4915], ["N", 0.1667, 0.6667, 0.4777], ["N", 0.3333, 1.0, 0.4777], ["N", 0.1667, 0.1667, 0.4777], ["N", 0.3333, 0.5, 0.4777], ["N", 0.5, 0.8333, 0.4777], ["N", 0.5, 0.3333, 0.4777], ["N", 0.6667, 0.6667, 0.4777], ["N", 0.8333, 1.0, 0.4777], ["N", 0.6667, 0.1667, 0.4777], ["N", 0.8333, 0.5, 0.4777], ["N", 0.0, 0.8333, 0.4777], ["N", 1.0, 0.3333, 0.4777], ["Ga", 0.1667, 0.6667, 0.4356], ["Ga", 0.3333, 1.0, 0.4356], ["Ga", 0.1667, 0.1667, 0.4356], ["Ga", 0.3333, 0.5, 0.4356], ["Ga", 0.5, 0.8333, 0.4356], ["Ga", 0.5, 0.3333, 0.4356], ["Ga", 0.6667, 0.6667, 0.4356], ["Ga", 0.8333, 1.0, 0.4356], ["Ga", 0.6667, 0.1667, 0.4356], ["Ga", 0.8333, 0.5, 0.4356], ["Ga", 0.0, 0.8333, 0.4356], ["Ga", 1.0, 0.3333, 0.4356], ["N", 0.0, 0.5, 0.4219], ["N", 0.1667, 0.8333, 0.4219], ["N", 0.0, 0.0, 0.4219], ["N", 0.1667, 0.3333, 0.4219], ["N", 0.3333, 0.6667, 0.4219], ["N", 0.3333, 0.1667, 0.4219], ["N", 0.5, 0.5, 0.4219], ["N", 0.6667, 0.8333, 0.4219], ["N", 0.5, 0.0, 0.4219], ["N", 0.6667, 0.3333, 0.4219], ["N", 0.8333, 0.6667, 0.4219], ["N", 0.8333, 0.1667, 0.4219], ["Ga", 0.0, 0.5, 0.3798], ["Ga", 0.1667, 0.8333, 0.3798], ["Ga", 0.0, 0.0, 0.3798], ["Ga", 0.1667, 0.3333, 0.3798], ["Ga", 0.3333, 0.6667, 0.3798], ["Ga", 0.3333, 0.1667, 0.3798], ["Ga", 0.5, 0.5, 0.3798], ["Ga", 0.6667, 0.8333, 0.3798], ["Ga", 0.5, 0.0, 0.3798], ["Ga", 0.6667, 0.3333, 0.3798], ["Ga", 0.8333, 0.6667, 0.3798], ["Ga", 0.8333, 0.1667, 0.3798], ["N", 0.1667, 0.6667, 0.3661], ["N", 0.3333, 1.0, 0.3661], ["N", 0.1667, 0.1667, 0.3661], ["N", 0.3333, 0.5, 0.3661], ["N", 0.5, 0.8333, 0.3661], ["N", 0.5, 0.3333, 0.3661], ["N", 0.6667, 0.6667, 0.3661], ["N", 0.8333, 1.0, 0.3661], ["N", 0.6667, 0.1667, 0.3661], ["N", 0.8333, 0.5, 0.3661], ["N", 0.0, 0.8333, 0.3661], ["N", 1.0, 0.3333, 0.3661], ["H", 0.3333, 1.0, 0.3441], ["H", 0.1667, 0.1667, 0.3441], ["H", 0.3333, 0.5, 0.3441], ["H", 0.5, 0.8333, 0.3441], ["H", 0.6667, 0.6667, 0.3441], ["H", 0.6667, 0.1667, 0.3441], ["H", 0.8333, 0.5, 0.3441], ["H", 0.0, 0.8333, 0.3441], ["H", 1.0, 0.3333, 0.3441], ["Ga", 0.9962, 0.4998, 0.0016], ["Ga", 0.1699, 0.8362, 0.0028], ["Ga", 0.0051, 0.0024, 0.0004], ["Ga", 0.1704, 0.3423, 0.9997], ["Ga", 0.3365, 0.6699, 0.0024], ["Ga", 0.3349, 0.1694, 0.9986], ["Ga", 0.506, 0.5097, 0.9994], ["Ga", 0.674, 0.8368, 0.9998], ["Ga", 0.5026, 0.0017, 0.0001], ["Ga", 0.6696, 0.3384, 0.0006], ["Ga", 0.8328, 0.6673, 0.9997], ["Ga", 0.8357, 0.1682, 0.9992], ["N", 0.1672, 0.6678, 0.0145], ["N", 0.3373, 0.004, 0.0143], ["N", 0.1694, 0.1735, 0.0129], ["N", 0.3376, 0.5048, 0.0145], ["N", 0.5052, 0.8353, 0.0135], ["N", 0.4995, 0.3369, 0.0124], ["N", 0.6714, 0.6721, 0.0154], ["N", 0.839, 0.0041, 0.0135], ["N", 0.6679, 0.1665, 0.0134], ["N", 0.8362, 0.5058, 0.0152], ["N", 0.0026, 0.8349, 0.0137], ["N", 0.9998, 0.3339, 0.0141], ["Ga", 0.1664, 0.6664, 0.0565], ["Ga", 0.3346, 0.0014, 0.056], ["Ga", 0.1674, 0.168, 0.0553], ["Ga", 0.3343, 0.5002, 0.0561], ["Ga", 0.5015, 0.8338, 0.0558], ["Ga", 0.4997, 0.334, 0.055], ["Ga", 0.6673, 0.6673, 0.0561], ["Ga", 0.834, 0.0006, 0.0556], ["Ga", 0.6672, 0.1666, 0.0555], ["Ga", 0.8337, 0.5012, 0.0563], ["Ga", 0.9993, 0.8329, 0.0559], ["Ga", 0.9999, 0.3328, 0.0558], ["N", 0.0, 0.5, 0.0696], ["N", 0.1667, 0.8333, 0.0696], ["N", 0.0, 0.0, 0.0696], ["N", 0.1667, 0.3333, 0.0696], ["N", 0.3333, 0.6667, 0.0696], ["N", 0.3333, 0.1667, 0.0696], ["N", 0.5, 0.5, 0.0696], ["N", 0.6667, 0.8333, 0.0696], ["N", 0.5, 0.0, 0.0696], ["N", 0.6667, 0.3333, 0.0696], ["N", 0.8333, 0.6667, 0.0696], ["N", 0.8333, 0.1667, 0.0696], ["Ga", 0.0, 0.5, 0.1117], ["Ga", 0.1667, 0.8333, 0.1117], ["Ga", 0.0, 0.0, 0.1117], ["Ga", 0.1667, 0.3333, 0.1117], ["Ga", 0.3333, 0.6667, 0.1117], ["Ga", 0.3333, 0.1667, 0.1117], ["Ga", 0.5, 0.5, 0.1117], ["Ga", 0.6667, 0.8333, 0.1117], ["Ga", 0.5, 0.0, 0.1117], ["Ga", 0.6667, 0.3333, 0.1117], ["Ga", 0.8333, 0.6667, 0.1117], ["Ga", 0.8333, 0.1667, 0.1117], ["N", 0.1667, 0.6667, 0.1254], ["N", 0.3333, 1.0, 0.1254], ["N", 0.1667, 0.1667, 0.1254], ["N", 0.3333, 0.5, 0.1254], ["N", 0.5, 0.8333, 0.1254], ["N", 0.5, 0.3333, 0.1254], ["N", 0.6667, 0.6667, 0.1254], ["N", 0.8333, 1.0, 0.1254], ["N", 0.6667, 0.1667, 0.1254], ["N", 0.8333, 0.5, 0.1254], ["N", 0.0, 0.8333, 0.1254], ["N", 1.0, 0.3333, 0.1254], ["Ga", 0.1667, 0.6667, 0.1675], ["Ga", 0.3333, 1.0, 0.1675], ["Ga", 0.1667, 0.1667, 0.1675], ["Ga", 0.3333, 0.5, 0.1675], ["Ga", 0.5, 0.8333, 0.1675], ["Ga", 0.5, 0.3333, 0.1675], ["Ga", 0.6667, 0.6667, 0.1675], ["Ga", 0.8333, 1.0, 0.1675], ["Ga", 0.6667, 0.1667, 0.1675], ["Ga", 0.8333, 0.5, 0.1675], ["Ga", 0.0, 0.8333, 0.1675], ["Ga", 1.0, 0.3333, 0.1675], ["N", 0.0, 0.5, 0.1812], ["N", 0.1667, 0.8333, 0.1812], ["N", 0.0, 0.0, 0.1812], ["N", 0.1667, 0.3333, 0.1812], ["N", 0.3333, 0.6667, 0.1812], ["N", 0.3333, 0.1667, 0.1812], ["N", 0.5, 0.5, 0.1812], ["N", 0.6667, 0.8333, 0.1812], ["N", 0.5, 0.0, 0.1812], ["N", 0.6667, 0.3333, 0.1812], ["N", 0.8333, 0.6667, 0.1812], ["N", 0.8333, 0.1667, 0.1812], ["Ga", 0.0, 0.5, 0.2233], ["Ga", 0.1667, 0.8333, 0.2233], ["Ga", 0.0, 0.0, 0.2233], ["Ga", 0.1667, 0.3333, 0.2233], ["Ga", 0.3333, 0.6667, 0.2233], ["Ga", 0.3333, 0.1667, 0.2233], ["Ga", 0.5, 0.5, 0.2233], ["Ga", 0.6667, 0.8333, 0.2233], ["Ga", 0.5, 0.0, 0.2233], ["Ga", 0.6667, 0.3333, 0.2233], ["Ga", 0.8333, 0.6667, 0.2233], ["Ga", 0.8333, 0.1667, 0.2233], ["N", 0.1667, 0.6667, 0.2371], ["N", 0.3333, 1.0, 0.2371], ["N", 0.1667, 0.1667, 0.2371], ["N", 0.3333, 0.5, 0.2371], ["N", 0.5, 0.8333, 0.2371], ["N", 0.5, 0.3333, 0.2371], ["N", 0.6667, 0.6667, 0.2371], ["N", 0.8333, 1.0, 0.2371], ["N", 0.6667, 0.1667, 0.2371], ["N", 0.8333, 0.5, 0.2371], ["N", 0.0, 0.8333, 0.2371], ["N", 1.0, 0.3333, 0.2371], ["H", 0.3333, 1.0, 0.259], ["H", 0.1667, 0.1667, 0.259], ["H", 0.3333, 0.5, 0.259], ["H", 0.5, 0.8333, 0.259], ["H", 0.6667, 0.6667, 0.259], ["H", 0.6667, 0.1667, 0.259], ["H", 0.8333, 0.5, 0.259], ["H", 0.0, 0.8333, 0.259], ["H", 1.0, 0.3333, 0.259], ["O", 0.5894, 0.5828, 0.6877], ["O", 0.6256, 0.3214, 0.7217], ["O", 0.2834, 0.0981, 0.7523], ["Si", 0.8751, 0.814, 0.7246], ["O", 0.109, 0.4014, 0.8708], ["O", 0.0349, 0.3883, 0.8016], ["Si", 0.5534, 0.0336, 0.6674], ["Sc", 0.0831, 0.8204, 0.8811], ["O", 0.8306, 0.2749, 0.7006], ["Si", 0.4281, 0.4582, 0.6973], ["Si", 0.2721, 0.1334, 0.8511], ["O", 0.0113, 0.4931, 0.9616], ["Sc", 0.885, 0.0361, 0.9346], ["Sc", 0.6166, 0.8684, 0.7244], ["O", 0.9213, 0.1588, 0.8575], ["O", 0.567, 0.0674, 0.7478], ["O", 0.781, 0.0342, 0.7459], ["Sc", 0.5591, 0.012, 0.908], ["Si", 0.0728, 0.2425, 0.8771], ["Si", 0.7247, 0.6523, 0.8852], ["O", 0.1453, 0.836, 0.6439], ["O", 0.4809, 0.6923, 0.7394], ["O", 0.5963, 0.9038, 0.7824], ["Sc", 0.8167, 0.3196, 0.9391], ["O", 0.0913, 0.5781, 0.7638], ["Si", 0.1207, 0.4507, 0.7713], ["O", 0.6312, 0.6677, 0.8595], ["O", 0.1241, 0.8373, 0.7746], ["O", 0.6627, 0.7932, 0.6449], ["O", 0.1481, 0.9617, 0.9136], ["O", 0.0685, 0.4311, 0.6735], ["Si", 0.3274, 0.8411, 0.9471], ["O", 0.3526, 0.8616, 0.9136], ["Sc", 0.8161, 0.977, 0.6669], ["O", 0.6293, 0.9715, 0.6876], ["O", 0.1957, 0.3418, 0.6421], ["O", 0.1888, 0.2169, 0.861], ["O", 0.5094, 0.5135, 0.6375], ["O", 0.0791, 0.638, 0.873], ["O", 0.1882, 0.0074, 0.6879], ["O", 0.716, 0.326, 0.8373], ["O", 0.9956, 0.1679, 0.6921], ["O", 0.8092, 0.6713, 0.9611], ["O", 0.0281, 0.1788, 0.9087], ["O", 0.8871, 0.7629, 0.8806], ["Si", 0.0563, 0.4987, 0.8876], ["Si", 0.1988, 0.7466, 0.765], ["Sc", 0.5143, 0.1672, 0.8258], ["O", 0.9884, 0.0141, 0.6447], ["O", 0.7429, 0.9895, 0.9013], ["O", 0.0262, 0.9926, 0.9599], ["Si", 0.6454, 0.766, 0.8331], ["O", 0.7699, 0.7284, 0.7506], ["Sc", 0.176, 0.1736, 0.669], ["O", 0.4636, 0.9751, 0.8192], ["O", 0.9599, 0.7517, 0.7078], ["O", 0.0542, 0.3326, 0.7468], ["O", 0.8631, 0.1849, 0.6485], ["O", 0.6743, 0.6951, 0.9148], ["O", 0.5871, 0.2699, 0.7878], ["O", 0.4297, 0.1895, 0.8639], ["Sc", 0.9477, 0.1922, 0.8113], ["Si", 0.1614, 0.5188, 0.9492], ["O", 0.1606, 0.54, 0.9158], ["O", 0.7863, 0.4671, 0.6793], ["Si", 0.2247, 0.4859, 0.6601], ["O", 0.3585, 0.3034, 0.6848], ["O", 0.8448, 0.1624, 0.9589], ["O", 0.3115, 0.156, 0.8161], ["O", 0.7851, 0.8597, 0.703], ["Sc", 0.4967, 0.2042, 0.7507], ["O", 0.6066, 0.1978, 0.6712], ["Si", 0.7585, 0.0399, 0.8676], ["O", 0.6404, 0.0855, 0.8672], ["Si", 0.4304, 0.548, 0.7564], ["O", 0.491, 0.7403, 0.8244], ["O", 0.3023, 0.1322, 0.96], ["O", 0.3171, 0.7598, 0.7873], ["Si", 0.715, 0.6445, 0.7814], ["O", 0.7921, 0.5595, 0.7888], ["O", 0.5295, 0.5727, 0.9625], ["Sc", 0.7882, 0.3873, 0.7991], ["O", 0.7125, 0.847, 0.9601], ["O", 0.4163, 0.4357, 0.7319], ["O", 0.9836, 0.5664, 0.636], ["O", 0.2898, 0.6823, 0.9608], ["O", 0.5453, 0.5503, 0.7785], ["Si", 0.1692, 0.9983, 0.9463], ["O", 0.637, 0.2025, 0.9164], ["Si", 0.6795, 0.687, 0.9491], ["Si", 0.4618, 0.8447, 0.8044], ["O", 0.7367, 0.9305, 0.8425], ["O", 0.3849, 0.9543, 0.6712], ["O", 0.7774, 0.1783, 0.7911], ["O", 0.8927, 0.3965, 0.8978], ["O", 0.3287, 0.5208, 0.6868], ["O", 0.1932, 0.8593, 0.9605], ["Si", 0.6794, 0.0592, 0.7683], ["O", 0.2966, 0.1138, 0.6408], ["O", 0.0036, 0.9607, 0.7375], ["O", 0.71, 0.3598, 0.9637], ["O", 0.7363, 0.755, 0.8069], ["O", 0.2853, 0.4965, 0.7736], ["Si", 0.7099, 0.3194, 0.6943], ["O", 0.792, 0.6612, 0.6439], ["O", 0.1941, 0.4049, 0.9622], ["O", 0.2793, 0.6178, 0.6395], ["O", 0.687, 0.4929, 0.8874], ["O", 0.164, 0.9675, 0.852], ["O", 0.2541, 0.8066, 0.733], ["Sc", 0.941, 0.6411, 0.6683], ["Si", 0.6373, 0.6353, 0.6547], ["Sc", 0.167, 0.9209, 0.7279], ["O", 0.4748, 0.9568, 0.9611], ["Sc", 0.1658, 0.0315, 0.7876], ["O", 0.5841, 0.0009, 0.6353], ["Si", 0.258, 0.975, 0.6606], ["Sc", 0.9882, 0.1371, 0.7424], ["O", 0.0339, 0.115, 0.7863], ["Si", 0.9421, 0.2736, 0.6787], ["Sc", 0.6818, 0.3223, 0.8799]]}, "structure_after_r2scan": {"lattice_angstrom": [[9.567, 5.524, 0.0], [-9.567, 5.524, 0.0], [0.0, 0.0, 46.519]], "sites_fractional": [["Ga", 0.9996, 0.5024, 0.6023], ["Ga", 0.1583, 0.8201, 0.6045], ["Ga", 0.9965, 0.9958, 0.6056], ["Ga", 0.1688, 0.3306, 0.6028], ["Ga", 0.326, 0.6572, 0.6024], ["Ga", 0.3277, 0.1534, 0.6028], ["Ga", 0.4972, 0.4974, 0.5997], ["Ga", 0.6608, 0.8248, 0.6041], ["Ga", 0.504, 0.9939, 0.6025], ["Ga", 0.6641, 0.3309, 0.5968], ["Ga", 0.8303, 0.6619, 0.6042], ["Ga", 0.8344, 0.1688, 0.6076], ["N", 0.1671, 0.6655, 0.5875], ["N", 0.3335, 0.99, 0.59], ["N", 0.164, 0.1609, 0.5899], ["N", 0.3302, 0.4944, 0.5876], ["N", 0.4962, 0.8233, 0.5895], ["N", 0.4932, 0.3241, 0.5894], ["N", 0.6678, 0.6652, 0.5881], ["N", 0.828, 0.9989, 0.592], ["N", 0.6709, 0.1673, 0.5895], ["N", 0.8271, 0.4975, 0.5881], ["N", 0.9959, 0.8297, 0.5905], ["N", 0.9993, 0.3317, 0.5911], ["Ga", 0.1675, 0.6677, 0.5468], ["Ga", 0.333, 0.9976, 0.5479], ["Ga", 0.1657, 0.1657, 0.5478], ["Ga", 0.3322, 0.4997, 0.5466], ["Ga", 0.4994, 0.8309, 0.5476], ["Ga", 0.4978, 0.3319, 0.5466], ["Ga", 0.6682, 0.6679, 0.547], ["Ga", 0.8326, 0.0001, 0.5489], ["Ga", 0.6682, 0.1657, 0.547], ["Ga", 0.8339, 0.5018, 0.5464], ["Ga", 0.9995, 0.8332, 0.5483], ["Ga", 0.9996, 0.3329, 0.5483], ["N", 0.0, 0.5, 0.5335], ["N", 0.1667, 0.8333, 0.5335], ["N", 0.0, 0.0, 0.5335], ["N", 0.1667, 0.3333, 0.5335], ["N", 0.3333, 0.6667, 0.5335], ["N", 0.3333, 0.1667, 0.5335], ["N", 0.5, 0.5, 0.5335], ["N", 0.6667, 0.8333, 0.5335], ["N", 0.5, 0.0, 0.5335], ["N", 0.6667, 0.3333, 0.5335], ["N", 0.8333, 0.6667, 0.5335], ["N", 0.8333, 0.1667, 0.5335], ["Ga", 0.0, 0.5, 0.4915], ["Ga", 0.1667, 0.8333, 0.4915], ["Ga", 0.0, 0.0, 0.4915], ["Ga", 0.1667, 0.3333, 0.4915], ["Ga", 0.3333, 0.6667, 0.4915], ["Ga", 0.3333, 0.1667, 0.4915], ["Ga", 0.5, 0.5, 0.4915], ["Ga", 0.6667, 0.8333, 0.4915], ["Ga", 0.5, 0.0, 0.4915], ["Ga", 0.6667, 0.3333, 0.4915], ["Ga", 0.8333, 0.6667, 0.4915], ["Ga", 0.8333, 0.1667, 0.4915], ["N", 0.1667, 0.6667, 0.4777], ["N", 0.3333, 1.0, 0.4777], ["N", 0.1667, 0.1667, 0.4777], ["N", 0.3333, 0.5, 0.4777], ["N", 0.5, 0.8333, 0.4777], ["N", 0.5, 0.3333, 0.4777], ["N", 0.6667, 0.6667, 0.4777], ["N", 0.8333, 1.0, 0.4777], ["N", 0.6667, 0.1667, 0.4777], ["N", 0.8333, 0.5, 0.4777], ["N", 0.0, 0.8333, 0.4777], ["N", 1.0, 0.3333, 0.4777], ["Ga", 0.1667, 0.6667, 0.4356], ["Ga", 0.3333, 1.0, 0.4356], ["Ga", 0.1667, 0.1667, 0.4356], ["Ga", 0.3333, 0.5, 0.4356], ["Ga", 0.5, 0.8333, 0.4356], ["Ga", 0.5, 0.3333, 0.4356], ["Ga", 0.6667, 0.6667, 0.4356], ["Ga", 0.8333, 1.0, 0.4356], ["Ga", 0.6667, 0.1667, 0.4356], ["Ga", 0.8333, 0.5, 0.4356], ["Ga", 0.0, 0.8333, 0.4356], ["Ga", 1.0, 0.3333, 0.4356], ["N", 0.0, 0.5, 0.4219], ["N", 0.1667, 0.8333, 0.4219], ["N", 0.0, 0.0, 0.4219], ["N", 0.1667, 0.3333, 0.4219], ["N", 0.3333, 0.6667, 0.4219], ["N", 0.3333, 0.1667, 0.4219], ["N", 0.5, 0.5, 0.4219], ["N", 0.6667, 0.8333, 0.4219], ["N", 0.5, 0.0, 0.4219], ["N", 0.6667, 0.3333, 0.4219], ["N", 0.8333, 0.6667, 0.4219], ["N", 0.8333, 0.1667, 0.4219], ["Ga", 0.0, 0.5, 0.3798], ["Ga", 0.1667, 0.8333, 0.3798], ["Ga", 0.0, 0.0, 0.3798], ["Ga", 0.1667, 0.3333, 0.3798], ["Ga", 0.3333, 0.6667, 0.3798], ["Ga", 0.3333, 0.1667, 0.3798], ["Ga", 0.5, 0.5, 0.3798], ["Ga", 0.6667, 0.8333, 0.3798], ["Ga", 0.5, 0.0, 0.3798], ["Ga", 0.6667, 0.3333, 0.3798], ["Ga", 0.8333, 0.6667, 0.3798], ["Ga", 0.8333, 0.1667, 0.3798], ["N", 0.1667, 0.6667, 0.3661], ["N", 0.3333, 1.0, 0.3661], ["N", 0.1667, 0.1667, 0.3661], ["N", 0.3333, 0.5, 0.3661], ["N", 0.5, 0.8333, 0.3661], ["N", 0.5, 0.3333, 0.3661], ["N", 0.6667, 0.6667, 0.3661], ["N", 0.8333, 1.0, 0.3661], ["N", 0.6667, 0.1667, 0.3661], ["N", 0.8333, 0.5, 0.3661], ["N", 0.0, 0.8333, 0.3661], ["N", 1.0, 0.3333, 0.3661], ["H", 0.3333, 1.0, 0.3441], ["H", 0.1667, 0.1667, 0.3441], ["H", 0.3333, 0.5, 0.3441], ["H", 0.5, 0.8333, 0.3441], ["H", 0.6667, 0.6667, 0.3441], ["H", 0.6667, 0.1667, 0.3441], ["H", 0.8333, 0.5, 0.3441], ["H", 0.0, 0.8333, 0.3441], ["H", 1.0, 0.3333, 0.3441], ["Ga", 0.996, 0.5005, 0.0016], ["Ga", 0.1695, 0.8368, 0.0024], ["Ga", 0.0044, 0.0031, 1.0], ["Ga", 0.17, 0.3434, 0.9996], ["Ga", 0.3366, 0.6709, 0.0021], ["Ga", 0.3339, 0.1695, 0.9983], ["Ga", 0.5057, 0.5104, 0.9991], ["Ga", 0.6736, 0.8373, 0.9994], ["Ga", 0.5019, 0.0023, 0.0003], ["Ga", 0.6689, 0.3383, 0.0002], ["Ga", 0.8323, 0.6677, 0.9993], ["Ga", 0.8353, 0.1688, 0.9989], ["N", 0.1674, 0.669, 0.0144], ["N", 0.3363, 0.0045, 0.0143], ["N", 0.1687, 0.1741, 0.0127], ["N", 0.3378, 0.5059, 0.0143], ["N", 0.5052, 0.8357, 0.0134], ["N", 0.4989, 0.3373, 0.0122], ["N", 0.6713, 0.6728, 0.0152], ["N", 0.8387, 0.0046, 0.0132], ["N", 0.668, 0.1671, 0.0133], ["N", 0.8356, 0.5062, 0.0149], ["N", 0.0024, 0.8357, 0.0134], ["N", 0.9994, 0.3345, 0.014], ["Ga", 0.1663, 0.6666, 0.0564], ["Ga", 0.3344, 0.0015, 0.0559], ["Ga", 0.1672, 0.1681, 0.0551], ["Ga", 0.3344, 0.5004, 0.0559], ["Ga", 0.5015, 0.8338, 0.0557], ["Ga", 0.4995, 0.334, 0.0548], ["Ga", 0.6672, 0.6674, 0.056], ["Ga", 0.834, 0.0007, 0.0554], ["Ga", 0.6672, 0.1668, 0.0554], ["Ga", 0.8336, 0.5013, 0.0561], ["Ga", 0.9992, 0.8329, 0.0557], ["Ga", 0.9997, 0.3328, 0.0557], ["N", 0.0, 0.5, 0.0696], ["N", 0.1667, 0.8333, 0.0696], ["N", 0.0, 0.0, 0.0696], ["N", 0.1667, 0.3333, 0.0696], ["N", 0.3333, 0.6667, 0.0696], ["N", 0.3333, 0.1667, 0.0696], ["N", 0.5, 0.5, 0.0696], ["N", 0.6667, 0.8333, 0.0696], ["N", 0.5, 0.0, 0.0696], ["N", 0.6667, 0.3333, 0.0696], ["N", 0.8333, 0.6667, 0.0696], ["N", 0.8333, 0.1667, 0.0696], ["Ga", 0.0, 0.5, 0.1117], ["Ga", 0.1667, 0.8333, 0.1117], ["Ga", 0.0, 0.0, 0.1117], ["Ga", 0.1667, 0.3333, 0.1117], ["Ga", 0.3333, 0.6667, 0.1117], ["Ga", 0.3333, 0.1667, 0.1117], ["Ga", 0.5, 0.5, 0.1117], ["Ga", 0.6667, 0.8333, 0.1117], ["Ga", 0.5, 0.0, 0.1117], ["Ga", 0.6667, 0.3333, 0.1117], ["Ga", 0.8333, 0.6667, 0.1117], ["Ga", 0.8333, 0.1667, 0.1117], ["N", 0.1667, 0.6667, 0.1254], ["N", 0.3333, 1.0, 0.1254], ["N", 0.1667, 0.1667, 0.1254], ["N", 0.3333, 0.5, 0.1254], ["N", 0.5, 0.8333, 0.1254], ["N", 0.5, 0.3333, 0.1254], ["N", 0.6667, 0.6667, 0.1254], ["N", 0.8333, 1.0, 0.1254], ["N", 0.6667, 0.1667, 0.1254], ["N", 0.8333, 0.5, 0.1254], ["N", 0.0, 0.8333, 0.1254], ["N", 1.0, 0.3333, 0.1254], ["Ga", 0.1667, 0.6667, 0.1675], ["Ga", 0.3333, 1.0, 0.1675], ["Ga", 0.1667, 0.1667, 0.1675], ["Ga", 0.3333, 0.5, 0.1675], ["Ga", 0.5, 0.8333, 0.1675], ["Ga", 0.5, 0.3333, 0.1675], ["Ga", 0.6667, 0.6667, 0.1675], ["Ga", 0.8333, 1.0, 0.1675], ["Ga", 0.6667, 0.1667, 0.1675], ["Ga", 0.8333, 0.5, 0.1675], ["Ga", 0.0, 0.8333, 0.1675], ["Ga", 1.0, 0.3333, 0.1675], ["N", 0.0, 0.5, 0.1812], ["N", 0.1667, 0.8333, 0.1812], ["N", 0.0, 0.0, 0.1812], ["N", 0.1667, 0.3333, 0.1812], ["N", 0.3333, 0.6667, 0.1812], ["N", 0.3333, 0.1667, 0.1812], ["N", 0.5, 0.5, 0.1812], ["N", 0.6667, 0.8333, 0.1812], ["N", 0.5, 0.0, 0.1812], ["N", 0.6667, 0.3333, 0.1812], ["N", 0.8333, 0.6667, 0.1812], ["N", 0.8333, 0.1667, 0.1812], ["Ga", 0.0, 0.5, 0.2233], ["Ga", 0.1667, 0.8333, 0.2233], ["Ga", 0.0, 0.0, 0.2233], ["Ga", 0.1667, 0.3333, 0.2233], ["Ga", 0.3333, 0.6667, 0.2233], ["Ga", 0.3333, 0.1667, 0.2233], ["Ga", 0.5, 0.5, 0.2233], ["Ga", 0.6667, 0.8333, 0.2233], ["Ga", 0.5, 0.0, 0.2233], ["Ga", 0.6667, 0.3333, 0.2233], ["Ga", 0.8333, 0.6667, 0.2233], ["Ga", 0.8333, 0.1667, 0.2233], ["N", 0.1667, 0.6667, 0.2371], ["N", 0.3333, 1.0, 0.2371], ["N", 0.1667, 0.1667, 0.2371], ["N", 0.3333, 0.5, 0.2371], ["N", 0.5, 0.8333, 0.2371], ["N", 0.5, 0.3333, 0.2371], ["N", 0.6667, 0.6667, 0.2371], ["N", 0.8333, 1.0, 0.2371], ["N", 0.6667, 0.1667, 0.2371], ["N", 0.8333, 0.5, 0.2371], ["N", 0.0, 0.8333, 0.2371], ["N", 1.0, 0.3333, 0.2371], ["H", 0.3333, 1.0, 0.259], ["H", 0.1667, 0.1667, 0.259], ["H", 0.3333, 0.5, 0.259], ["H", 0.5, 0.8333, 0.259], ["H", 0.6667, 0.6667, 0.259], ["H", 0.6667, 0.1667, 0.259], ["H", 0.8333, 0.5, 0.259], ["H", 0.0, 0.8333, 0.259], ["H", 1.0, 0.3333, 0.259], ["O", 0.5902, 0.5833, 0.6882], ["O", 0.6486, 0.3555, 0.7222], ["O", 0.2869, 0.0976, 0.7527], ["Si", 0.8818, 0.811, 0.7234], ["O", 0.1141, 0.4073, 0.8714], ["O", 0.0418, 0.371, 0.8032], ["Si", 0.5452, 0.017, 0.6708], ["Sc", 0.0817, 0.8238, 0.8797], ["O", 0.8336, 0.2769, 0.7012], ["Si", 0.4304, 0.4551, 0.6979], ["Si", 0.2735, 0.1367, 0.8504], ["O", 0.0096, 0.4951, 0.9616], ["Sc", 0.8822, 0.037, 0.9338], ["Sc", 0.6303, 0.8495, 0.7266], ["O", 0.9254, 0.1666, 0.8573], ["O", 0.5715, 0.1007, 0.7455], ["O", 0.7828, 0.0458, 0.7422], ["Sc", 0.5551, 0.016, 0.9044], ["Si", 0.076, 0.2475, 0.877], ["Si", 0.7238, 0.6576, 0.8838], ["O", 0.1434, 0.837, 0.6436], ["O", 0.4734, 0.6794, 0.7386], ["O", 0.5889, 0.9093, 0.7743], ["Sc", 0.8153, 0.3205, 0.9385], ["O", 0.0857, 0.5658, 0.7674], ["Si", 0.1217, 0.4402, 0.773], ["O", 0.6335, 0.6818, 0.8584], ["O", 0.1241, 0.8336, 0.7745], ["O", 0.6652, 0.7932, 0.6447], ["O", 0.1464, 0.9619, 0.9131], ["O", 0.0696, 0.4323, 0.6737], ["Si", 0.3281, 0.8443, 0.9469], ["O", 0.3531, 0.8642, 0.9134], ["Sc", 0.8164, 0.9778, 0.667], ["O", 0.6237, 0.952, 0.6893], ["O", 0.197, 0.3407, 0.6427], ["O", 0.1916, 0.2191, 0.8617], ["O", 0.5117, 0.513, 0.6379], ["O", 0.0839, 0.6443, 0.8728], ["O", 0.1885, 0.0044, 0.6883], ["O", 0.7185, 0.3327, 0.8352], ["O", 0.9978, 0.1685, 0.6919], ["O", 0.8089, 0.6721, 0.9607], ["O", 0.0264, 0.1811, 0.9084], ["O", 0.8862, 0.7685, 0.8793], ["Si", 0.0597, 0.5042, 0.8874], ["Si", 0.1918, 0.7352, 0.7658], ["Sc", 0.5162, 0.1779, 0.8234], ["O", 0.9905, 0.0163, 0.6446], ["O", 0.7409, 0.992, 0.8998], ["O", 0.0237, 0.9933, 0.9594], ["Si", 0.6546, 0.7783, 0.8311], ["O", 0.7627, 0.7388, 0.7487], ["Sc", 0.178, 0.1707, 0.6694], ["O", 0.477, 0.9904, 0.8139], ["O", 0.9561, 0.7345, 0.7085], ["O", 0.0573, 0.3278, 0.7474], ["O", 0.863, 0.1859, 0.6489], ["O", 0.6748, 0.6954, 0.9142], ["O", 0.5878, 0.2891, 0.7866], ["O", 0.4307, 0.1878, 0.8629], ["Sc", 0.9332, 0.1739, 0.8101], ["Si", 0.1603, 0.5224, 0.9493], ["O", 0.1602, 0.5454, 0.916], ["O", 0.774, 0.4418, 0.6727], ["Si", 0.2265, 0.485, 0.6608], ["O", 0.3621, 0.3006, 0.6852], ["O", 0.844, 0.1641, 0.9585], ["O", 0.3121, 0.1638, 0.8154], ["O", 0.7968, 0.8573, 0.701], ["Sc", 0.5002, 0.2352, 0.749], ["O", 0.5883, 0.1754, 0.6787], ["Si", 0.7632, 0.0469, 0.8665], ["O", 0.6448, 0.0914, 0.8648], ["Si", 0.4302, 0.5411, 0.7569], ["O", 0.506, 0.7591, 0.8207], ["O", 0.2992, 0.1319, 0.9598], ["O", 0.315, 0.7562, 0.7874], ["Si", 0.7198, 0.6518, 0.78], ["O", 0.8041, 0.573, 0.7855], ["O", 0.5298, 0.5725, 0.9621], ["Sc", 0.7884, 0.3938, 0.7965], ["O", 0.7118, 0.8471, 0.9596], ["O", 0.4217, 0.4275, 0.7327], ["O", 0.9933, 0.5722, 0.6357], ["O", 0.2894, 0.6852, 0.9608], ["O", 0.5506, 0.5535, 0.7787], ["Si", 0.1668, 0.9985, 0.9458], ["O", 0.6399, 0.2049, 0.9146], ["Si", 0.6791, 0.6874, 0.9485], ["Si", 0.4678, 0.8548, 0.8001], ["O", 0.7492, 0.9444, 0.84], ["O", 0.3751, 0.9352, 0.6725], ["O", 0.7759, 0.1834, 0.788], ["O", 0.8952, 0.4019, 0.8971], ["O", 0.3268, 0.5136, 0.688], ["O", 0.1919, 0.8606, 0.9601], ["Si", 0.6784, 0.0742, 0.7633], ["O", 0.303, 0.1121, 0.6417], ["O", 0.0092, 0.9562, 0.7363], ["O", 0.7058, 0.3566, 0.9632], ["O", 0.7459, 0.7644, 0.8054], ["O", 0.2873, 0.4886, 0.7746], ["Si", 0.7084, 0.3153, 0.695], ["O", 0.7938, 0.6606, 0.6445], ["O", 0.1922, 0.4077, 0.9622], ["O", 0.286, 0.6175, 0.6403], ["O", 0.6858, 0.498, 0.8844], ["O", 0.164, 0.9707, 0.8502], ["O", 0.2435, 0.7877, 0.7334], ["Sc", 0.9333, 0.6243, 0.6691], ["Si", 0.6391, 0.6358, 0.6551], ["Sc", 0.1776, 0.9201, 0.7288], ["O", 0.4726, 0.9589, 0.9616], ["Sc", 0.1665, 0.0294, 0.7878], ["O", 0.5821, 0.0044, 0.6375], ["Si", 0.2579, 0.9699, 0.6613], ["Sc", 0.9896, 0.1329, 0.7416], ["O", 0.0256, 0.1019, 0.7853], ["Si", 0.9434, 0.2743, 0.679], ["Sc", 0.6903, 0.3303, 0.878]]}, "definitions": "The barrier for holes is the channel's valence edge less the insulator's, and that for electrons is the insulator's conduction edge less the channel's. By our own rule, the glass's valence edge passes over one filled level for every 20 anions, which in oxides usually puts it 0.2 to 0.7 eV under the highest, and with nitrogen can put it further. Its conduction edge passes over up to as many empty levels that are spread over fewer than ten atoms.", "run_times": ["r²SCAN and HSE06 on the channel's crystal (4 atoms): 11 s on 16 vCPUs (Intel Xeon).", "melt, quench and vibrations of the glass with PET-MAD, 6 runs (112 atoms): 978 to 3,005 s each on 4 vCPUs (AMD EPYC, Intel Xeon).", "r²SCAN relaxation of the glass in the DFT code, 6 runs (112 atoms): 117 to 459 s each on 16 vCPUs (AMD EPYC).", "levels of the glass in the DFT code, once with HSE06 and twice with dielectric-dependent PBE0, 6 runs (112 atoms): 226 to 379 s each on 16 vCPUs (AMD EPYC, Intel Xeon).", "melt and quench of the insulator on the channel with PET-MAD, 10 runs (289 atoms): 1,068 to 1,931 s each on 16 vCPUs (AMD EPYC, Intel Xeon).", "r²SCAN relaxation of the stack in the DFT code, 10 runs (379 atoms): 428 to 923 s each on 16 vCPUs (AMD EPYC, Intel Xeon)."]}